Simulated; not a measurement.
{"formula": "Y2Zr", "space_group": "I4/mmm", "property": "a calculation that gave no result", "of": {"calculation": "magnetocrystalline anisotropy", "settings": {"functional": "r2SCAN", "self-consistent": false}}, "method": {"name": "magnetocrystalline anisotropy, for the crystal as relaxed in r²SCAN", "program": "dft"}, "notes": ["The remaining notes are on the crystal's structure and ground state.", "r²SCAN can give a metal moments that are too large, or that the real one lacks, and can choose the wrong order."], "caution": "The crystal's structure or ground state is in some doubt; see the notes after the results.", "structure": {"cell": {"a": 3.46, "c": 14.943}, "sites": [["Y", "4e", 0, 0, 0.346], ["Zr", "2a", 0, 0, 0]], "relaxed_in": "r²SCAN", "starting_structure": "a calculated one from the Alexandria database"}, "ground_state": {"method": "r²SCAN", "program": "dft", "energy_above_hull_meV_per_atom": 130, "magnetic_order": "antiferromagnetic"}, "notes_on_the_results": {"notes": ["The anisotropy is not settled, since the spins' response to spin–orbit coupling could not be solved.", "The remaining notes are on the crystal's structure and ground state.", "Another structure of this formula, one built by analogy with a form of Sc₂Zr, in space group C2/m, lies 35 meV per atom below the crystal."]}, "run_times": {"this_calculation": ["r²SCAN single point with force-theorem magnetic anisotropy, stopped by an error, 2 runs (6 atoms, 288 k-points, spin-polarised): 54 to 62 s each on 16 vCPUs (Intel Xeon)."]}}